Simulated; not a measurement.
{"formula": "K3NpO4(OH)2·2H2O", "space_group": "P2_1/c", "property": "dielectric response", "method": {"name": "r²SCAN perturbation theory, at 0 K", "program": "dft", "known_error": "In our tests against measurements, in r²SCAN, electronic permittivities under 5, in transition metals' compounds, were typically 10% off (4 crystals), and static ones under 20 were 4% off (85, mostly measured at room temperature), but no tested crystal was molecular or hydrogen-bonded or had Pa or a heavier actinide."}, "notes": ["Harmonic stretches of bonds to H lie several per cent above the real ones.", "Any group that turns in the real crystal, and would add to the static permittivity, is held here in one orientation.", "The indices and the reflectance, at normal incidence, hold well below the gap and above the vibrations, and the polarisability is by Clausius and Mossotti's relation. A single permittivity is a mean over directions, and the single index and the reflectance follow from the mean electronic permittivity. The principal indices are listed lowest first, and the birefringence is their spread.", "Tensors have x along a and y in the plane of a and b, and a Born tensor is that of the atom at its site's listed position, with a row for each direction of the field. An element's sites are numbered in the structure's order.", "The listed frequencies are harmonic, at Γ and transverse, with each degenerate set given once. Stability away from Γ wasn't calculated.", "The values leave out spin–orbit coupling.", "The remaining notes are on the crystal's structure and ground state.", "Where empty 5f levels set the gap, that in r²SCAN can be far narrower than a hybrid functional's, and we haven't tested it against measurement.", "With spin–orbit coupling a gap in r²SCAN is usually too narrow, so it needn't be nearer the real one than the gap without."], "values": {"static_permittivity": 6.45, "electronic_permittivity": 2.68, "ionic_permittivity": 3.77, "refractive_index": 1.64, "principal_refractive_indices": [1.613, 1.639, 1.663], "birefringence": 0.05, "reflectance_below_the_gap": 0.059, "electronic_polarisability_Å3_per_formula_unit": 18.8, "static_permittivity_tensor": [[6.61, 0, 0.48], [0, 6.13, 0], [0.48, 0, 6.6]], "electronic_permittivity_tensor": [[2.75, 0, -0.04], [0, 2.69, 0], [-0.04, 0, 2.61]], "born_charges_e": [{"site": "K1", "mean": 1.23, "tensor": [[1.07, -0.02, -0.3], [0.09, 1.35, 0.14], [-0.16, -0.07, 1.27]]}, {"site": "K2", "mean": 1.26, "tensor": [[1.43, 0.09, 0.08], [0.1, 1.17, -0.17], [0.01, -0.04, 1.17]]}, {"site": "Np", "mean": 4.35, "tensor": [[4.81, 0.13, -0.39], [-0.04, 4.55, 0.6], [-0.44, 0.44, 3.69]]}, {"site": "O1", "mean": -1.42, "tensor": [[-1.05, -0.68, -0.2], [-0.7, -2.34, -0.51], [-0.22, -0.47, -0.88]]}, {"site": "O2", "mean": -1.55, "tensor": [[-2.42, -0.61, 0.69], [-0.67, -1.15, 0.29], [0.72, 0.29, -1.08]]}, {"site": "O3", "mean": -1.55, "tensor": [[-1.26, 0.29, -0.26], [0.08, -1.24, -0.29], [-0.29, -0.36, -2.14]]}, {"site": "O4", "mean": -1.28, "tensor": [[-1.36, 0.16, -0.36], [0.07, -1.01, 0.15], [-0.27, 0.22, -1.48]]}, {"site": "H1", "mean": 0.48, "tensor": [[0.32, -0.37, -0.11], [-0.16, 0.84, 0.17], [-0.13, 0.32, 0.29]]}, {"site": "H2", "mean": 0.71, "tensor": [[0.35, -0.12, 0.34], [-0.05, 0.42, -0.35], [0.26, -0.45, 1.37]]}, {"site": "H3", "mean": 0.57, "tensor": [[1.06, -0.29, 0.17], [-0.2, 0.35, 0.01], [0.22, -0.03, 0.3]]}], "infrared_active_frequencies_cm-1": [47, 52, 67, 82, 87, 95, 95, 107, 109, 127, 131, 136, 138, 139, 144, 151, 154, 165, 166, 179, 184, 213, 215, 251, 255, 267, 288, 300, 309, 322, 329, 339, 343, 363, 366, 667, 670, 714, 717, 735, 736, 805, 808, 894, 899, 900, 905, 1044, 1051, 1656, 1658, 3012, 3018, 3337, 3340, 3540, 3540], "permittivity_that_each_adds": [0.03, 0.0, 0.04, 0.17, 0.26, 0.03, 0.16, 0.28, 0.03, 0.0, 0.21, 0.08, 0.02, 0.23, 0.16, 0.13, 0.17, 0.17, 0.1, 0.24, 0.02, 0.0, 0.01, 0.04, 0.0, 0.11, 0.03, 0.11, 0.05, 0.02, 0.04, 0.0, 0.11, 0.0, 0.18, 0.15, 0.02, 0.04, 0.05, 0.07, 0.03, 0.01, 0.05, 0.0, 0.01, 0.02, 0.0, 0.01, 0.01, 0.0, 0.0, 0.04, 0.0, 0.0, 0.02, 0.01, 0.0], "other_optical_frequencies_cm-1": [85, 109, 109, 120, 121, 126, 130, 141, 143, 150, 153, 157, 170, 180, 189, 193, 218, 220, 266, 273, 300, 305, 354, 354, 375, 381, 523, 545, 698, 712, 745, 752, 786, 802, 848, 858, 871, 878, 1035, 1037, 1742, 1744, 2988, 2993, 3327, 3331, 3538, 3559], "highest_polar_longitudinal_frequency_cm-1": 3557}, "structure": {"cell": {"a": 7.8, "b": 8.35, "c": 7.712, "beta": 119.4}, "sites": [["K", "2a", 0, 0, 0], ["K", "4e", 0.4133, 0.1943, 0.4595], ["Np", "2c", 0, 0, 0.5], ["O", "4e", 0.1347, 0.1954, 0.5793], ["O", "4e", 0.1714, 0.5657, 0.903], ["O", "4e", 0.224, 0.6048, 0.3206], ["O", "4e", 0.4467, 0.5025, 0.6879], ["H", "4e", 0.1916, 0.7155, 0.3328], ["H", "4e", 0.3634, 0.5406, 0.5479], ["H", "4e", 0.4306, 0.5378, 0.3032]], "relaxed_in": "r²SCAN", "starting_structure": "a calculated one from the Materials Project"}, "ground_state": {"method": "r²SCAN", "program": "dft", "energy_above_hull_meV_per_atom": 0, "magnetic_order": "none"}, "notes_on_the_results": {"notes": ["Of the 3.77 that the ions add to the mean permittivity, 0.28 comes from the vibration at 107 cm⁻¹ (kinetic energy 79% K and 16% Np). The lowest vibration that adds 0.1 or more is at 82 cm⁻¹ (65% K, 18% Np and 16% O), and adds 0.17. The polar vibrations' mean frequency, weighted by what each adds and taken over inverse squares, is 142 cm⁻¹. That leaves out those under 82 cm⁻¹, which together add only 0.08.", "The lowest optical vibration's kinetic energy is 55% Np, 30% O and 14% K, and the highest one's 94% H.", "The structure's symmetry forbids piezoelectricity."]}, "run_times": {"this_property": ["r²SCAN DFPT Γ-point phonons, permittivity and Born charges with their ground state (36 atoms, 32 k-points, 32-point k-mesh for the field's response in a reduced basis): 16 min on 16 vCPUs (AMD EPYC)."]}}